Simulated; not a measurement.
{"formula": "C14H24Ag2F4O4S4", "space_group": "P-1", "property": "Seebeck coefficient against doping and temperature", "of": {"carriers": "electrons"}, "method": {"name": "Boltzmann equation at a constant relaxation time, on HSE06's bands with spin–orbit coupling, as our own script fitted them to its levels and r²SCAN's", "program": "The DFT code and BoltzTraP2 26.3.1", "known_error": "In our only tests with gaps over 1 eV in r²SCAN, on three oxides and TiCoSb, whose gaps reach 2.2 eV, it fell short of all 14 measured coefficients, typically by a third. Our checks add no k-points between the lines that a note describes, so a value can occasionally be off by several times what they show, above all where many bands cross near an edge, as in a supercell."}, "notes": ["Each mass is that of one parabolic band with as many electrons and the same conductivity or Seebeck coefficient.", "The values without an axis are for grains of all orientations side by side. In so low a symmetry the axes are the conductivity's principal ones, which are found anew at each doping and temperature.", "While one sign of carrier conducts, the coefficient depends on how the relaxation time changes with energy, and not on its length. The second set of values has scattering in proportion to the density of states, which in doped crystals missed measurements by more, nearly always falling short, and sometimes had the wrong sign.", "The highest power factor is sought among the dopings of 10¹⁷ to 10²¹ per cm³ that give the coefficient the carriers' own sign, and leave the Fermi level within 0.5 eV of the gap.", "Doping only moves the Fermi level in the static crystal's bands, which is crude at 10²¹ per cm³. Phonon drag and polarons are left out, and whether the crystal can be so doped or so heated isn't calculated.", "The remaining notes are on the crystal's structure and ground state.", "r²SCAN+rVV10 puts Cu's and Ag's filled d levels too high, so such a compound's gap is typically 0.6 to 1.1 eV too narrow, and can close."], "caution": "Some of these results are doubtful; see the notes after them.", "structure": {"cell": {"a": 7.442, "b": 8.129, "c": 9.93, "alpha": 112.13, "beta": 107.23, "gamma": 94.25}, "sites": [["Ag", "2i", 0.0719, 0.1918, 0.0263], ["H", "2i", 0.0418, 0.5222, 0.3462], ["H", "2i", 0.0369, 0.3195, 0.3782], ["H", "2i", 0.1404, 0.6375, 0.1857], ["H", "2i", 0.2103, 0.5216, 0.5174], ["H", "2i", 0.2736, 0.5335, 0.0685], ["H", "2i", 0.3187, 0.7692, 0.8075], ["H", "2i", 0.2863, 0.5892, 0.8662], ["H", "2i", 0.3717, 0.9284, 0.3123], ["H", "2i", 0.4308, 0.6792, 0.424], ["H", "2i", 0.4554, 0.4374, 0.7046], ["H", "2i", 0.5146, 0.7454, 0.9488], ["H", "2i", 0.464, 0.1729, 0.7728], ["C", "2i", 0.1048, 0.0271, 0.5566], ["C", "2i", 0.1215, 0.1232, 0.7292], ["C", "2i", 0.1281, 0.4415, 0.3943], ["C", "2i", 0.2862, 0.6346, 0.1831], ["C", "2i", 0.3583, 0.7286, 0.9034], ["C", "2i", 0.3837, 0.8213, 0.2101], ["C", "2i", 0.4045, 0.5787, 0.3062], ["O", "2i", 0.0977, 0.0163, 0.7896], ["O", "2i", 0.1507, 0.2914, 0.7874], ["S", "2i", 0.2878, 0.8875, 0.0527], ["S", "2i", 0.2933, 0.3646, 0.2941], ["F", "2i", 0.1772, 0.8729, 0.5305], ["F", "2i", 0.2082, 0.1357, 0.5179]], "relaxed_in": "r²SCAN+rVV10", "starting_structure": "a measured one from the Crystallography Open Database"}, "values": {"net_doping_per_cm3": [1e+18, 1e+19, 1e+20, 1e+21], "seebeck_coefficient_microvolt_per_K": {"300 K": [-677, -479, -281, -82], "600 K": [-709, -511, -311, -100], "900 K": [-731, -532, -333, -128]}, "seebeck_coefficient_with_scattering_by_density_of_states_microvolt_per_K": {"300 K": [-642, -444, -248, -72], "600 K": [-706, -507, -309, -112], "900 K": [-739, -541, -343, -146]}, "seebeck_coefficient_by_axis_microvolt_per_K": {"best conducting": {"300 K": [-682, -484, -286, -85], "600 K": [-710, -511, -312, -97], "900 K": [-721, -523, -323, -110]}, "second": {"300 K": [-677, -478, -280, -76], "600 K": [-713, -514, -315, -108], "900 K": [-758, -559, -362, -174]}, "third": {"300 K": [-647, -449, -251, -62], "600 K": [-700, -502, -303, -102], "900 K": [-747, -549, -351, -160]}}, "conductivity_over_relaxation_time_1e18_per_ohm_m_s": {"300 K": [0.005, 0.05, 0.49, 3.7], "600 K": [0.0031, 0.031, 0.31, 2.4], "900 K": [0.0023, 0.023, 0.22, 1.8]}, "conductivity_over_relaxation_time_by_axis_1e18_per_ohm_m_s": {"best conducting": {"300 K": [0.011, 0.1, 1.0, 8.1], "600 K": [0.0067, 0.067, 0.66, 5.2], "900 K": [0.0048, 0.048, 0.47, 3.8]}, "second": {"300 K": [0.0027, 0.027, 0.27, 2.0], "600 K": [0.0017, 0.017, 0.17, 1.3], "900 K": [0.0013, 0.013, 0.13, 1.1]}, "third": {"300 K": [0.0019, 0.018, 0.17, 1.0], "600 K": [0.00097, 0.0097, 0.094, 0.68], "900 K": [0.00072, 0.0072, 0.07, 0.57]}}, "fermi_level_above_the_conduction_band_bottom_eV": {"300 K": [-0.15, -0.09, -0.03, 0.05], "600 K": [-0.35, -0.23, -0.11, 0.03], "900 K": [-0.56, -0.38, -0.2, 0.0]}, "conductivity_mass_in_electron_masses": {"300 K": [5.6, 5.6, 5.8, 7.7], "600 K": [9.0, 9.0, 9.2, 12], "900 K": [12, 12, 13, 16]}, "seebeck_mass_in_electron_masses": {"300 K": [4.1, 4.1, 4.0, 2.8], "600 K": [2.7, 2.7, 2.6, 1.8], "900 K": [2.1, 2.1, 2.1, 1.6]}, "highest_power_factor_over_relaxation_time_1e10_W_per_m_K2_s": {"300 K": 4.8, "600 K": 4.0, "900 K": 3.8}, "doping_at_that_power_factor_per_cm3": {"300 K": 3e+20, "600 K": 3e+20, "900 K": 4e+20}, "seebeck_coefficient_at_that_power_factor_microvolt_per_K": {"300 K": -189, "600 K": -202, "900 K": -201}, "gap_of_these_bands_eV": 4.84}, "ground_state": {"method": "r²SCAN+rVV10", "program": "dft", "energy_above_hull_meV_per_atom": 183, "magnetic_order": "none"}, "notes_on_the_results": {"notes": ["The electrons are so heavy that they may hop rather than move in bands, which the calculation assumes.", "The bands are r²SCAN's, corrected by a fit to HSE06's own levels at 36 k-points. Near the edges the fit misses a point that is left out of it by about 2 meV, on average.", "The bands have a gap of 4.84 eV, against a gap of 3.78 eV in r²SCAN with spin–orbit coupling.", "Within 0.3 eV of their bottom, the conduction bands have minima at the zone-boundary point k = (0.5, 0, −0.5) (one valley) and at the zone-boundary point k = (0, 0, 0.5) (one valley, 0.30 eV higher). Here k is in the reciprocal axes of the conventional cell. Valleys with a barrier of under 15 meV between them count as one. Where two bands cross, the interpolation can make the crossing look like a valley.", "The sums count the calculated bands' states within 1.2 eV of the band edges, with BoltzTraP2's limit on the Fermi function's argument (fd._FD_XMAX) set to 60. For the second set, our script finds the mean squared velocity at each energy in bins of 0.005 meV, on up to eight randomly shifted k-meshes.", "BoltzTraP2 interpolated the bands from 242 k-points that symmetry leaves distinct, and misses further points near the edges by about 1 meV. The crystal's lattice planes lie up to 8.6 Å apart, so each k-point near a band edge was put on a line of 16 across the zone, at right angles to those planes. As a check, the sums were repeated with lines of half as many, and with a Fourier series that is smoother from one line to the next, each time with other random shifts. That changes the given tables of Seebeck coefficients and conductivities by 1% or less, with a coefficient's size taken as at least 86 μV/K and at most 500.", "The remaining notes are on the crystal's structure and ground state.", "Its volume ends 6% smaller than in the measured structure from which it began. The calculation leaves out thermal and zero-point expansion."]}, "run_times": {"this_property": ["r²SCAN single point, 2 runs (52 atoms): 10 s (3×3×3 k-mesh) and 32 s (96 k-points) on 16 vCPUs (AMD EPYC).", "r²SCAN single point with band energies, 2 runs (52 atoms, 3×3×3 k-mesh): 17 s (bands at 44 k-points) and 30 s (bands at 93 k-points) on 16 vCPUs (AMD EPYC).", "r²SCAN+SOC single point with band energies, 4 runs (52 atoms, 3×3×3 k-mesh): from 18 s (bands at 6 k-points) to 70 s (bands at 50 k-points) on 16 vCPUs, summing to 3.0 min.", "Gaussian-process model of a hybrid's correction to the bands, 3 runs: 1 to 2 s each on 4 vCPUs (AMD EPYC), summing to 5 s.", "HSE06+SOC single point with band energies, 3 runs (52 atoms, 8 k-points, light settings): from 2.5 min (bands at 9 k-points) to 3.2 min (bands at 12 k-points) on 32 vCPUs (Intel Xeon), summing to 8.8 min.", "r²SCAN+SOC single point with band energies, 3 runs (52 atoms, 3×3×3 k-mesh): from 2.8 min (bands at 64 k-points) to 3.6 min (bands at 63 k-points) on 16 vCPUs (Intel Xeon), summing to 10 min.", "BoltzTraP2, band interpolation and Boltzmann transport, 3 runs (52 atoms, 11 bands): from 12 s (122 irreducible k-points) to 15 s (242 irreducible k-points) on 4 vCPUs (AMD EPYC), summing to 41 s.", "BoltzTraP2, band interpolation and search for valleys (52 atoms, 11 bands, 57 irreducible k-points): 2 s on 4 vCPUs (AMD EPYC).", "Together these used 8.6 vCPU-hours."]}}